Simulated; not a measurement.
{"material": "CuS on ZnO(000-1)", "family": "contacts to zinc oxide and gallium oxide", "design": {"semiconductor": "ZnO", "face": "(000-1)", "contact": "CuS"}, "name": "CuS on ZnO(000-1)", "semiconductor": "ZnO", "semiconductor_face": "(000-1)", "contact": "CuS", "contact_structure": "relaxed from COD 9009723", "contact_space_group": "P6_3/mmc", "spin": "none, so any magnetic order is left out", "terminating_element": null, "segregated_element": null, "method": "Periodic cells of alternating semiconductor and contact, each with two interfaces and its own orientation of the contact, which takes the strain. The learned potential PET-MAD chose each cell's endings and arrangement. Our DFT code then relaxed all but the semiconductor's middle in r²SCAN (PAW, 480 eV). A barrier joins r²SCAN's Fermi level to the bulk's HSE06 band edges through the electrostatic potential in that middle, with spin–orbit coupling in the valence edge. It is the named face's, and the interface energy is the mean of that face's and the opposite one's. The interface energy is against the bulk semiconductor and the strained contact, whose strain energy is the learned potential's, at the chemical potentials given, which are in the middle of any range that is left free, and against the pure element for any added atoms. That with no reservoir has each cell at the potentials that favour it least, of those that the two crystals allow. A relaxation has settled once its forces are under 0.12 eV/Å and the next step promises under 0.03 eV, or once they are under 0.35 eV/Å and two steps have gained under 0.03 eV.", "check_against_measurements": {"summary": "This method failed its comparison with measurements on such contacts. Against published electron barriers of 28 contacts on ZnO and β-Ga₂O₃, it was 0.57 eV off (root mean square), and 0.28 eV too low on average. The difference between two contacts was 0.75 eV off, which is worse than the 0.25 eV of predicting none, as it makes barriers vary with the metal far more than measured ones do. Compounds and interface energies are unchecked. That comparison came before the search was made to favour stoichiometric faces, and a rerun of most of its cases was still worse than predicting none. The calculated gaps of ZnO and β-Ga₂O₃ are only 2.50 and 4.19 eV, against a measured 3.35 (as quoted in Allen's thesis, University of Canterbury, 2008) and 4.88 (as quoted by Mock et al., Physical Review B 96, 245205, 2017), so hole barriers are probably too low. So these values are this method's, and aren't known to be a real contact's.", "properties": {}}, "notes": ["with one cell, the barrier is that of the arrangement found, and another search could give a different one", "on this polar face the barrier is rough, as the potential's slope in the semiconductor's middle is followed in a straight line to the face", "every interface is clean and at 0 K; the search lets the outer 3 to 4 Å of each crystal mix, which for a reactive metal can take up most or all of the contact, as that may be only 11 Å thick", "the search is short and can miss the lowest arrangement, and the barriers have no image lowering or band bending", "the k-mesh is shifted to leave out the zone's centre, so states at a band's very edge aren't sampled; a negative barrier means that the Fermi level lies in the band, and its size is rough", "VASP supplied the band edges' small steps from the k-mesh to the true extrema, and the spin–orbit shift", "in choosing the cells, any more or less O than a stoichiometric face has was priced at whichever end of the semiconductor's range of chemical potentials favours it least", "the search could add or remove outer atoms, so the element that meets the contact needn't be the one that usually ends this face"], "caution": "Some of these results are doubtful; see the notes after them.", "electron_barrier_eV": 1.68, "hole_barrier_eV": 0.82, "hse06_band_gap_eV": 2.5, "interface_energy_J_per_m2": 1.22, "interface_energy_with_no_reservoir_J_per_m2": 1.22, "values_are": "means over the cells", "cells_without_a_result": 0, "barrier_standard_error_eV": 0.27, "barrier_standard_error_is": "from the 0.27 eV by which such a contact's cells usually scatter", "chemical_potentials_against_the_elements_eV": {"Zn": -1.64, "O": -1.64, "Cu": -0.28, "S": -0.28}, "cells": [{"contact_face": "(0001)", "contact_strains_percent": [-0.8, -0.8], "area_angstrom2": 36.3, "formula": "Cu21O36S21Zn36", "electron_barrier_eV": 1.68, "hole_barrier_eV": 0.82, "interface_energy_J_per_m2": 1.22, "rough_electron_barrier_at_the_opposite_face_eV": -0.37, "k_mesh": [6, 6, 1], "largest_force_eV_per_angstrom": 0.047, "relaxation_settled": true, "thickest_mixed_layer_angstrom": 0.0, "contact_atoms": 42, "contact_atoms_over_3.6_angstrom_from_the_semiconductors": 31, "structure_from_the_learned_potential": {"lattice_angstrom": [[6.478, 0.0, 0.0], [3.239, 5.61, 0.0], [0.57, -0.613, 42.545]], "species": ["S", "S", "S", "Cu", "Cu", "Cu", "Cu", "Cu", "Cu", "S", "S", "S", "Zn", "Zn", "Zn", "Zn", "O", "O", "O", "O", "Zn", "Zn", "Zn", "Zn", "O", "O", "O", "O", "Zn", "Zn", "Zn", "Zn", "O", "O", "O", "O", "Zn", "Zn", "Zn", "Zn", "O", "O", "O", "O", "Zn", "Zn", "Zn", "Zn", "O", "O", "O", "O", "Zn", "Zn", "Zn", "Zn", "O", "O", "O", "O", "Zn", "Zn", "Zn", "Zn", "O", "O", "O", "O", "Zn", "Zn", "Zn", "Zn", "O", "O", "O", "O", "Zn", "Zn", "Zn", "Zn", "O", "O", "O", "O", "Cu", "Cu", "Cu", "S", "S", "S", "S", "S", "S", "Cu", "Cu", "Cu", "Cu", "Cu", "Cu", "S", "S", "S", "Cu", "Cu", "Cu", "S", "S", "S", "S", "S", "S", "Cu", "Cu", "Cu"], "cartesian_positions_angstrom": [[3.742, 4.307, -16.42], [6.924, 2.599, -16.576], [3.848, 0.65, -16.395], [6.006, 4.238, -15.366], [3.857, 5.055, -14.346], [7.198, 2.121, -14.427], [3.107, 0.955, -14.331], [7.908, 4.628, -13.582], [4.736, 2.74, -13.303], [2.471, 2.701, -13.021], [5.912, 0.836, -12.988], [5.732, 4.736, -12.9], [6.436, 0.102, -10.783], [1.717, 2.777, -10.776], [4.869, 2.83, -10.64], [6.422, 5.54, -10.7], [3.277, 3.846, -10.133], [1.609, 0.932, -10.104], [6.559, 3.657, -10.102], [4.749, 0.949, -10.105], [3.245, 3.778, -8.128], [1.614, 0.94, -8.114], [4.828, 0.938, -8.104], [6.506, 3.719, -8.101], [6.462, 5.592, -7.515], [4.856, 2.818, -7.532], [1.655, 2.808, -7.51], [6.461, 0.028, -7.512], [-0.005, 0.008, -5.52], [1.628, 2.806, -5.518], [3.233, -0.004, -5.521], [4.857, 2.81, -5.532], [4.85, 0.941, -4.919], [6.48, 3.736, -4.918], [1.618, 0.937, -4.914], [3.244, 3.749, -4.916], [4.858, 0.935, -2.929], [6.478, 3.74, -2.929], [1.619, 0.935, -2.929], [3.239, 3.74, -2.929], [0.0, 0.0, -2.296], [1.619, 2.805, -2.296], [3.239, 0.0, -2.296], [4.858, 2.805, -2.296], [0.0, 0.0, -0.316], [1.619, 2.805, -0.316], [3.239, 0.0, -0.316], [4.858, 2.805, -0.316], [4.858, 0.935, 0.316], [6.478, 3.74, 0.316], [1.619, 0.935, 0.316], [3.239, 3.74, 0.316], [4.858, 0.935, 2.296], [6.478, 3.74, 2.296], [1.619, 0.935, 2.296], [3.239, 3.74, 2.296], [0.0, 0.0, 2.929], [1.619, 2.805, 2.929], [3.239, 0.0, 2.929], [4.858, 2.805, 2.929], [-0.002, -0.005, 4.91], [1.607, 2.795, 4.918], [3.246, -0.012, 4.918], [4.857, 2.811, 4.918], [4.863, 0.938, 5.516], [6.476, 3.735, 5.544], [1.62, 0.921, 5.516], [3.228, 3.738, 5.516], [4.876, 0.957, 7.504], [3.2, 3.733, 7.503], [1.634, 0.893, 7.504], [6.476, 3.73, 7.554], [1.614, 2.757, 8.107], [4.823, 2.821, 8.107], [3.274, 0.008, 8.107], [3.237, 5.602, 8.125], [1.552, 2.671, 10.102], [4.783, 2.91, 10.102], [3.373, -0.009, 10.102], [3.235, 5.597, 10.112], [6.475, 3.728, 10.538], [3.107, 3.734, 10.737], [4.924, 1.031, 10.737], [1.675, 0.809, 10.735], [5.357, 1.782, 12.567], [2.238, 3.739, 12.567], [2.105, 0.056, 12.565], [6.472, 3.728, 13.193], [3.231, 1.859, 13.384], [3.235, 5.6, 13.407], [6.466, 3.734, 15.354], [3.226, 1.857, 15.475], [9.714, 5.603, 15.498], [4.344, 3.721, 16.156], [7.53, 5.567, 16.152], [7.528, 1.904, 16.166], [5.416, 1.882, 18.296], [2.174, 3.749, 18.299], [5.414, 5.62, 18.517], [4.331, 3.744, 18.51], [7.578, 5.621, 18.503], [1.093, 1.885, 18.526], [4.345, 3.779, 20.824], [7.508, 5.608, 20.814], [1.118, 1.806, 20.848], [6.511, 3.689, 21.538], [3.178, 5.593, 21.57], [3.284, 1.911, 21.576], [6.486, 3.755, 23.572], [9.662, 5.598, 23.615], [3.29, 1.904, 23.623], [5.398, 1.896, 24.712], [8.645, 3.764, 24.708], [5.413, 5.65, 25.956]]}, "structure_relaxed_in_r2scan": {"lattice_angstrom": [[6.478, 0.0, 0.0], [3.239, 5.61, 0.0], [0.558, -0.595, 42.56]], "species": ["S", "S", "S", "Cu", "Cu", "Cu", "Cu", "Cu", "Cu", "S", "S", "S", "Zn", "Zn", "Zn", "Zn", "O", "O", "O", "O", "Zn", "Zn", "Zn", "Zn", "O", "O", "O", "O", "Zn", "Zn", "Zn", "Zn", "O", "O", "O", "O", "Zn", "Zn", "Zn", "Zn", "O", "O", "O", "O", "Zn", "Zn", "Zn", "Zn", "O", "O", "O", "O", "Zn", "Zn", "Zn", "Zn", "O", "O", "O", "O", "Zn", "Zn", "Zn", "Zn", "O", "O", "O", "O", "Zn", "Zn", "Zn", "Zn", "O", "O", "O", "O", "Zn", "Zn", "Zn", "Zn", "O", "O", "O", "O", "Cu", "Cu", "Cu", "S", "S", "S", "S", "S", "S", "Cu", "Cu", "Cu", "Cu", "Cu", "Cu", "S", "S", "S", "Cu", "Cu", "Cu", "S", "S", "S", "S", "S", "S", "Cu", "Cu", "Cu"], "cartesian_positions_angstrom": [[3.712, 4.316, -16.425], [6.926, 2.623, -16.584], [3.857, 0.689, -16.413], [5.996, 4.249, -15.401], [3.866, 5.05, -14.361], [7.201, 2.114, -14.452], [3.093, 0.916, -14.356], [7.892, 4.591, -13.535], [4.769, 2.728, -13.268], [2.5, 2.684, -13.032], [5.911, 0.811, -12.991], [5.729, 4.741, -12.898], [6.438, 0.104, -10.798], [1.723, 2.777, -10.798], [4.866, 2.829, -10.646], [6.422, 5.542, -10.711], [3.277, 3.85, -10.128], [1.608, 0.935, -10.098], [6.561, 3.652, -10.102], [4.748, 0.948, -10.099], [3.243, 3.781, -8.134], [1.612, 0.939, -8.118], [4.825, 0.936, -8.109], [6.508, 3.716, -8.109], [6.46, 5.588, -7.508], [4.855, 2.818, -7.528], [1.656, 2.807, -7.502], [6.458, 0.029, -7.504], [-0.004, 0.01, -5.518], [1.632, 2.808, -5.516], [3.235, -0.004, -5.52], [4.858, 2.811, -5.533], [4.85, 0.942, -4.917], [6.482, 3.735, -4.917], [1.62, 0.937, -4.913], [3.246, 3.75, -4.914], [4.858, 0.935, -2.929], [6.478, 3.74, -2.929], [1.619, 0.935, -2.929], [3.239, 3.74, -2.929], [0.0, 0.0, -2.296], [1.619, 2.805, -2.296], [3.239, 0.0, -2.296], [4.858, 2.805, -2.296], [0.0, 0.0, -0.316], [1.619, 2.805, -0.316], [3.239, 0.0, -0.316], [4.858, 2.805, -0.316], [4.858, 0.935, 0.316], [6.478, 3.74, 0.316], [1.619, 0.935, 0.316], [3.239, 3.74, 0.316], [4.858, 0.935, 2.296], [6.478, 3.74, 2.296], [1.619, 0.935, 2.296], [3.239, 3.74, 2.296], [0.0, 0.0, 2.929], [1.619, 2.805, 2.929], [3.239, 0.0, 2.929], [4.858, 2.805, 2.929], [0.0, -0.003, 4.912], [1.611, 2.795, 4.918], [3.249, -0.008, 4.918], [4.858, 2.813, 4.918], [4.864, 0.94, 5.518], [6.478, 3.736, 5.54], [1.624, 0.922, 5.518], [3.229, 3.738, 5.518], [4.875, 0.96, 7.503], [3.198, 3.736, 7.503], [1.634, 0.893, 7.503], [6.476, 3.731, 7.54], [1.61, 2.758, 8.113], [4.825, 2.824, 8.113], [3.274, 0.004, 8.114], [3.236, 5.604, 8.128], [1.558, 2.674, 10.099], [4.784, 2.912, 10.099], [3.37, -0.009, 10.101], [3.236, 5.605, 10.112], [6.478, 3.725, 10.6], [3.106, 3.74, 10.743], [4.92, 1.036, 10.744], [1.678, 0.808, 10.742], [5.361, 1.794, 12.576], [2.228, 3.756, 12.573], [2.099, 0.062, 12.594], [6.477, 3.724, 13.187], [3.23, 1.856, 13.384], [3.242, 5.602, 13.418], [6.46, 3.752, 15.328], [3.22, 1.881, 15.458], [9.7, 5.622, 15.488], [4.344, 3.733, 16.157], [7.523, 5.581, 16.157], [7.522, 1.922, 16.166], [5.432, 1.879, 18.344], [2.161, 3.73, 18.345], [5.43, 5.585, 18.504], [4.316, 3.744, 18.496], [7.58, 5.629, 18.497], [1.101, 1.863, 18.511], [4.342, 3.775, 20.8], [7.514, 5.614, 20.801], [1.12, 1.797, 20.828], [6.511, 3.689, 21.553], [3.179, 5.587, 21.583], [3.284, 1.913, 21.589], [6.513, 3.69, 23.588], [9.663, 5.58, 23.624], [3.3, 1.908, 23.631], [5.392, 1.888, 24.734], [8.648, 3.766, 24.731], [5.41, 5.66, 25.875]]}}], "notes_on_the_results": {"notes": ["at hole barriers under 0.90 eV the Fermi level is inside r²SCAN's own valence band, whose holes may hold the barrier up"]}, "run_times": ["structure search with the learned potential PET-MAD (114 atoms): 558 s on 16 vCPUs (AMD EPYC).", "r²SCAN relaxation in our DFT code (114 atoms): 60 s on 16 vCPUs (AMD EPYC).", "r²SCAN single point in our DFT code (114 atoms): 825 s on 16 vCPUs (AMD EPYC)."]}